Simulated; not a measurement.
{"formula": "NaTl2RuCl6", "space_group": "Fm-3m", "property": "Bader charges", "method": {"name": "r²SCAN+rVV10, with Bader's analysis of the density", "program": "our DFT code", "known_error": "In our tests on over 100 crystals, our DFT code's and VASP's mean charges of an element differed by 0.01 e in the median, and by about 0.3 e at most, in perchlorates, where our DFT code's match a calculation with all the electrons."}, "notes": ["A Bader charge is not an oxidation state: in a salt it's usually smaller, and in an alloy it also counts how the atoms share the space.", "Our own script averages the atoms' charges, and gives any maximum of the density on a bond between two like atoms of a non-metal or metalloid to those atoms.", "The values leave out spin–orbit coupling.", "The remaining notes are on the crystal's structure and ground state.", "Without a U, the gap in r²SCAN+rVV10 of a compound with moments on an open d shell can be several times too narrow.", "The magnetic orders were compared without spin–orbit coupling, which is strong on Ru, and can change which is lowest.", "r²SCAN+rVV10 can choose the wrong magnetic order, or give one to a crystal that really has none."], "caution": "The crystal's structure or ground state is in some doubt; see the notes after the results.", "structure": {"cell": {"a": 9.983}, "sites": [["Na", "4a", 0, 0, 0], ["Tl", "8c", 0.25, 0.25, 0.25], ["Ru", "4b", 0.5, 0.5, 0.5], ["Cl", "24e", 0.2643, 0, 0]], "relaxed_in": "r²SCAN+rVV10", "starting_structure": "a calculated one from the Alexandria database"}, "values": {"mean_charges_e": {"Na": 0.88, "Tl": 0.8, "Ru": 1.24, "Cl": -0.62}, "mean_basin_volumes_Å3": {"Na": 8.1, "Tl": 31.3, "Ru": 13.0, "Cl": 27.5}}, "ground_state": {"method": "r²SCAN+rVV10", "program": "our DFT code", "energy_above_hull_meV_per_atom": 38, "magnetic_order": "ferromagnetic", "kind_of_order_is_decided_in_this_method": false}, "notes_on_the_results": {"notes": ["The remaining notes are on the crystal's structure and ground state.", "A distortion to a lower symmetry strains the crystal by up to 0.4% and shifts atoms by up to 0.03 Å, which is averaged out in the structure that is given."]}, "run_times": {"this_property": ["Our DFT code, r²SCAN+rVV10 single point with Bader charges (10 atoms, 196 k-points, spin-polarised): 23 s on 16 vCPUs (Intel Xeon)."]}}